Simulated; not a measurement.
{"formula": "V2CrCo3Ga2", "space_group": "Pn-3m", "property": "orbital make-up of the electronic states", "method": {"name": "r²SCAN, with Löwdin's projections of the states", "program": "our DFT code", "known_error": "In our tests on 61 crystals, our DFT code and VASP agreed within 0.05 eV on a centre and 1 point on a share nine times in ten, but another choice of orbitals often changes a share by 10 to 60% of itself, and typically moves a centre by 0.1 eV, or by 0.3 for an early metal's d and 0.7 for a metal's p."}, "notes": ["Our DFT code projects the states on free atoms' orbitals, made orthogonal by Löwdin's method, and our own script averages over energy, so counts and shares are approximate.", "A shell's centre is the mean energy of the middle 80% of its filled states, over all its element's atoms, and its marks are the means around their 10% and 90% points. Its count includes its share of the bonds, so a formally empty shell has one too.", "Energies are from the Fermi level, and states are counted down to −12 eV, or −17 for V 3d, Cr 3d, Ga 4s and Ga 4p. A shell may have gaps between its marks, so its centre is a mean and needn't be a level. Weight in a distant band can pull a mark far out, and the centre too.", "Densities of states are of both spins, and are converged to about 5%, except beside narrow peaks and in dips. Those at the Fermi level are averaged over about 0.1 eV, so beside a steep edge they take in its tail.", "The rest of the states lies in shells that aren't named, such as most elements' outer s, or in no orbital, as between the atoms. Most metals' empty p shells aren't projected on, so their neighbours' counts and shares take in part of that weight.", "The remaining notes are on the crystal's structure and ground state.", "r²SCAN puts the magnetic metals Cr, Fe and Co too low in energy beside many of their compounds, so one that has been made can seem unstable, most of all where that element is among its competing phases.", "r²SCAN can give a metal moments that are too large, or that the real one lacks, and can choose the wrong order."], "values": {"filled_shells": {"V 3d": {"electrons_per_atom": 3.9, "centre_eV": -2.22, "lower_mark_eV": -4.5, "upper_mark_eV": -0.6}, "Cr 3d": {"electrons_per_atom": 5.2, "centre_eV": -2.05, "lower_mark_eV": -4.4, "upper_mark_eV": -0.7}, "Co 3d": {"electrons_per_atom": 7.9, "centre_eV": -2.1, "lower_mark_eV": -3.8, "upper_mark_eV": -0.8}, "Ga 4s": {"electrons_per_atom": 1.2, "centre_eV": -7.77, "lower_mark_eV": -9.3, "upper_mark_eV": -3.8}, "Ga 4p": {"electrons_per_atom": 2.7, "centre_eV": -3.64, "lower_mark_eV": -6.0, "upper_mark_eV": -1.2}}, "states_at_the_fermi_level_per_eV_per_atom": 0.31, "mean_states_per_eV_per_atom_in_ranges_from_the_fermi_level": {"−1.5 to 0 eV": 1.06, "−0.3 to 0 eV": 0.4, "0 to 0.3 eV": 0.28, "0 to 1.5 eV": 0.88}, "shares_at_the_fermi_level_percent": {"V 3d": 39, "Co 3d": 32, "Cr 3d": 16, "Ga 4p": 7, "Ga 4s": 1, "the rest": 5}, "states_at_the_fermi_level_per_eV_per_atom_of_its_element": {"V 3d": 0.49, "Cr 3d": 0.38, "Co 3d": 0.27, "Ga 4s": 0.007, "Ga 4p": 0.092}}, "structure": {"origin_choice": 2, "cell": {"a": 5.756}, "sites": [["V", "4b", 0, 0, 0], ["Cr", "2a", 0.25, 0.25, 0.25], ["Co", "6d", 0.25, 0.75, 0.75], ["Ga", "4c", 0.5, 0.5, 0.5]], "relaxed_in": "r²SCAN", "starting_structure": "a calculated one, made by putting other elements into a structure from the Materials Project or the Crystallography Open Database and relaxing it with the learned potential PET-OMat"}, "ground_state": {"method": "r²SCAN", "program": "our DFT code", "energy_above_hull_meV_per_atom": 25, "magnetic_order": "ferrimagnetic"}, "notes_on_the_results": {"notes": ["Within 1.5 eV of the Fermi level the density of states, per eV and atom and averaged over about 0.1 eV, is highest (2.37) at +1.25 eV. Within 1.5 eV of the Fermi level it is lowest (0.27) at +0.25 eV."]}, "run_times": {"this_property": ["Our DFT code, r²SCAN single point with density of states (16 atoms, 6×6×6 k-mesh, 12×12×12 k-mesh for the density of states, spin-polarised): 39 s on 16 vCPUs (AMD EPYC)."]}}